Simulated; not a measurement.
{"formula": "Ti2OsPdSb2", "space_group": "I-42d", "property": "band gap", "method": {"name": "HSE06, without phonons or spin–orbit coupling, but for the values that name the coupling", "program": "dft", "known_error": "In our tests on 13 compounds of Ru, Rh or Os without moments, to which it gave under 2.3 eV, HSE06's gap was always wider than the measured one, by 0.35 eV on average."}, "notes": ["HSE06's band edges were sought on its k-mesh, at points where the ground state's bands lie at or near their edges, and where its own levels pointed to a narrower gap. So a place that symmetry doesn't fix is usually taken from those bands, and is only rough.", "The change that spin–orbit coupling makes to the gap is from HSE06 made self-consistent with it.", "Coordinates of k are in the reciprocal axes of the conventional cell."], "values": {"band_gap_eV": 1.15, "gap_type": "indirect", "valence_top_at": "Γ", "conduction_bottom_at": "near k = (0, 0, 0.67)", "least_direct_gap_eV": 1.26, "least_direct_gap_at": "Γ", "band_gap_with_spin_orbit_eV": 1.1, "least_direct_gap_with_spin_orbit_eV": 1.2}, "structure": {"cell": {"a": 6.165, "c": 12.3}, "sites": [["Ti", "8d", 0.2396, 0.25, 0.125], ["Os", "4a", 0, 0, 0], ["Pd", "4b", 0, 0, 0.5], ["Sb", "8d", 0.7505, 0.25, 0.125]], "relaxed_in": "r²SCAN", "starting_structure": "a calculated one from the Open Quantum Materials Database"}, "ground_state": {"method": "r²SCAN", "program": "dft", "energy_above_hull_meV_per_atom": 0, "band_gap_eV": 0.84, "band_gap_with_spin_orbit_eV": 0.76, "magnetic_order": "none"}, "run_times": {"this_property": ["HSE06 single point with band energies, 2 runs (12 atoms): 17 s (16 k-points, bands at 1 k-point) and 61 s (75 k-points, bands at 6 k-points) on 16 vCPUs (Intel Xeon).", "HSE06+SOC single point with band energies (12 atoms, 16 k-points, bands at 1 k-point): 3.4 min on 16 vCPUs (Intel Xeon).", "Together these used 74 vCPU-minutes."]}}